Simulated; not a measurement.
{"formula": "KSrFeF6", "space_group": "P312", "property": "refractive index and optical absorption", "method": {"name": "r²SCAN+U by independent particles, moved to HSE06's gap, without excitons, local fields, phonons or spin–orbit coupling", "program": "dft", "known_error": "We have no test on magnets, and in our tests on 54 other crystals with direct gaps over 1.2 eV, it missed the refractive index measured below the gap by 3% on average."}, "notes": ["In a magnet one shift for all transitions is crude, and those within an ion's own shell, which colour many such crystals, are missing.", "The onsets share the error of HSE06's gap. In our tests on 44 magnetic insulators of 3d metals, HSE06 missed the measured gap, mostly an edge of absorption, by 0.7 eV on average, and was usually too wide.", "The remaining notes are on the crystal's structure and ground state.", "In our tests on five chlorides and bromides, the gap in r²SCAN with a U was up to 1.5 eV too narrow. We have tested no fluoride, whose gap may be several eV too narrow.", "r²SCAN+U can choose the wrong magnetic order, or give one to a crystal that really has none."], "caution": "The crystal's structure or ground state is in some doubt; see the notes after the results.", "values": {"refractive_index_at_long_wavelengths": 1.45, "electronic_permittivity": 2.09, "refractive_index_at_589_nm": 1.46, "refractive_index_at_589_nm_by_polarisation": {"across c": 1.46, "along c": 1.45}, "birefringence_at_long_wavelengths": 0.011, "birefringence_at_589_nm": 0.011, "abbe_number": 57, "onset_of_direct_absorption_at_1_per_μm_eV": 5.52, "onset_above_band_gap_eV": 0.01, "onset_of_direct_absorption_at_10_per_μm_eV": 6.11, "direct_absorption_at_589_nm_per_μm": 0, "efficiency_of_an_ideal_solar_cell_0.5_μm_thick_by_direct_absorption_percent": 0.0}, "structure": {"cell": {"a": 5.854, "c": 4.993}, "sites": [["K", "1a", 0, 0, 0], ["Sr", "1d", "1/3", "2/3", 0.5], ["Fe", "1e", "2/3", "1/3", 0], ["F", "6l", 0.4095, 0.0457, 0.7755]], "relaxed_in": "r²SCAN+U (U = 2.5 eV on Fe)", "starting_structure": "a calculated one from the Alexandria database"}, "ground_state": {"method": "r²SCAN+U", "program": "dft", "energy_above_hull_meV_per_atom": 82, "magnetic_order": "antiferromagnetic", "kind_of_order_is_decided_in_this_method": false}, "notes_on_the_results": {"notes": ["Every transition is moved up by 1.35 eV, which makes the least direct gap 5.52 eV, as in HSE06. That is also its band gap, to within 0.02 eV.", "The transition across r²SCAN+U's least direct gap is forbidden or nearly so: its Kane energy 2|p|²/m is under 0.01 eV. No transition at that point up to 3.0 eV higher has a mean Kane energy of 1 eV.", "The polarisations' onsets lie close together: their spread, from where one reaches 1 per μm to where all do, is 0.02 eV.", "Up to 13 eV, the mean ε₂, smoothed by 0.1 eV, has peaks of 1.6 at 6.6 eV, 0.89 at 7.7 eV, 3.1 at 8.9 eV and 1.6 at 12.3 eV.", "The remaining notes are on the crystal's structure and ground state.", "The magnetic order is undecided, since the lowest states are too close to rank with confidence.", "The gap depends on the order: in r²SCAN+U and on the same k-points, another state, with a net moment of 5.0 μB per formula unit, has a gap that is 0.12 eV narrower."]}, "run_times": {"this_property": ["HSE06 single point with band energies (18 atoms, 32 k-points, bands at 2 k-points, spin-polarised): 3.2 min on 16 vCPUs (Intel Xeon).", "r²SCAN+U single point with independent-particle optics (18 atoms, 196 k-points, 158 bands, k·p interpolation between the k-points, spin-polarised): 36 s on 16 vCPUs (AMD EPYC).", "r²SCAN+U single point with independent-particle optics (18 atoms, 196 k-points, 1 k-point for the optics, 54 empty bands, spin-polarised): 24 s on 16 vCPUs (AMD EPYC).", "Together these used 67 vCPU-minutes."]}}